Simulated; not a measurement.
{"formula": "Ba5Ta4O15", "space_group": "P-3m1", "property": "an insulator's quasiparticle gap, as photoemission measures it", "method": {"name": "a repeat of G₀W₀, starting from the crystal as relaxed in r²SCAN", "program": "VASP 6.6.1", "settings": {"start": "r²SCAN"}, "as_run": ["G₀W₀ was repeated only on a coarser k-mesh and with the smaller bases, with no estimate of the repeat's own error. The corrections for finer meshes and for the largest basis are our DFT code's in both results, and are unchecked."], "by_quantity": ["band gap, least direct gap: G₀W₀ from r²SCAN"], "the_first_calculation_in_general": "One step of many-body perturbation theory corrects a starting functional's band edges for screened exchange and correlation. Excitons, phonons and spin–orbit coupling, which usually lower absorption edges, are left out. Started from r²SCAN it averaged 0.1 eV above 24 simple solids' measured gaps, and started from HSE06 0.3, scattering by 0.2. From r²SCAN, shallow filled d levels left gaps too narrow, by 1.4 eV in CuCl and 0.5 in ZnO, probably partly because our basis is incomplete. Our DFT code calculates the quasiparticle levels. Our own scripts extrapolate them in plane waves and k-points, interpolate the corrections onto the crystal's denser bands, and for heavy atoms may estimate spin–orbit coupling from its effect in r²SCAN."}, "caution": "Some of these results are doubtful; see the notes after them.", "values": {"band_gap_by_G₀W₀_from_r²SCAN_in_eV": 5.1, "least_direct_gap_by_G₀W₀_from_r²SCAN_in_eV": 5.12, "excess_of_the_least_direct_gap_over_the_band_gap_by_G₀W₀_from_r²SCAN_in_eV": 0.03}, "structure": {"cell": {"a": 5.8, "c": 11.85}, "sites": [["Ba", "1a", 0, 0, 0], ["Ba", "2d", "1/3", "2/3", 0.2114], ["Ba", "2d", "1/3", "2/3", 0.5681], ["Ta", "2c", 0, 0, 0.3137], ["Ta", "2d", "1/3", "2/3", 0.8962], ["O", "3e", 0.5, 0, 0], ["O", "6i", 0.1633, 0.8367, 0.3859], ["O", "6i", 0.1689, 0.8311, 0.8093]], "relaxed_in": "r²SCAN", "starting_structure": "a measured one from the Crystallography Open Database"}, "notes_on_the_results": {"notes": ["VASP repeated G₀W₀ from r²SCAN on the ground state's structure, with its own PAW files, on 4 k-points. A band edge lies off that mesh, so the two codes are taken to differ there as they do on it. VASP also repeated the runs that extrapolate the basis, up to a cutoff of 165 eV in the screening, on a coarse mesh. The corrections for finer meshes and higher cutoffs are our DFT code's.", "Band gap by G₀W₀: 5.10 eV with VASP's runs in place of those of our DFT code, against 5.09 from our DFT code alone. The least direct gap is 5.12 eV, against 5.12.", "G₀W₀ was repeated only on a coarser k-mesh and with the smaller bases, with no estimate of the repeat's own error. The corrections for finer meshes and for the largest basis are our DFT code's in both results, and are unchecked."]}, "run_times": {"this_calculation": ["VASP, G₀W₀@r²SCAN quasiparticle energies with their ground state, 2 runs (24 atoms, 4 k-points): 10 min (944 bands, 105 eV screening cutoff) and 12 min (880 bands, 100 eV screening cutoff) on 16 vCPUs (AMD EPYC).", "VASP, G₀W₀@r²SCAN quasiparticle energies with their ground state (24 atoms, 4 k-points, 1,740 bands, 165 eV screening cutoff): 17 min on 60 vCPUs (Intel Xeon).", "Together these used 23 vCPU-hours."]}}